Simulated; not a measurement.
{"formula": "HgSe", "space_group": "P3_221", "property": "point defect", "of": {"defect": "interstitial Hg"}, "method": {"name": "HSE06 supercell at one k-point, with the atoms held where r²SCAN+rVV10 left them after a search in PBEsol, and corrected for its size", "program": "VASP 6.6.1, with our DFT code for the band gap and the permittivities, and pydefect 0.10.1 for the correction", "known_error": "This sort of defect wasn't checked systematically, but donors' levels deeper than 0.1 eV were 0.3 eV from measured ones on average, and anion vacancies' 0.5 eV."}, "notes": ["Charges from +2 to 0 were calculated, in a supercell of 54 atoms whose images lie 12.3 Å apart. There, at one mean-value k-point, away from Γ, VASP relaxed eight defect structures with PBEsol, and then, with r²SCAN+rVV10, the best at each charge that the defect held. A relaxation stops, often at its first step in the second functional, once it is predicted to gain under 4 meV more in the first or 8 meV in the second, and that gain is counted. One that runs out of steps may have up to 50 meV left. The size correction (after Kumagai and Oba) uses a static permittivity of 20 to 29 by axis.", "Only the nearest neighbours are listed, so longer bonds may be left out.", "A shallow level's depth isn't the hybrid's own, since the model takes its mass and permittivity from the study in r²SCAN.", "The remaining notes are on the crystal's structure and ground state.", "Without spin–orbit coupling, a narrow gap in r²SCAN+rVV10 of a compound of Sb, Te, Hg or Tl can be too wide as well as too narrow."], "caution": "Some of these results are doubtful; see the notes after them.", "structure": {"cell": {"a": 4.299, "c": 9.793}, "sites": [["Hg", "3a", 0.3041, 0, "2/3"], ["Se", "3b", 0.4857, 0, "1/6"]], "relaxed_in": "r²SCAN+rVV10", "starting_structure": "a calculated one from the Materials Project"}, "values": {"host_band_gap_eV": 1.42, "stable_charges": [2, 1, 0], "further_charges_may_be_stable": true, "transition_levels": [{"charges": "+2/+1", "above_valence_band_eV": 1.36, "below_conduction_band_eV": 0.06, "kind": "shallow donor"}, {"charges": "+1/0", "above_valence_band_eV": 1.41, "below_conduction_band_eV": 0.01, "kind": "shallow donor"}]}, "ground_state": {"method": "r²SCAN+rVV10", "program": "our DFT code", "energy_above_hull_meV_per_atom": 0, "magnetic_order": "none"}, "notes_on_the_results": {"notes": ["VASP then ran HSE06 on four of the defect's structures and on the perfect cell, with the atoms held. Those are the states that were stable in r²SCAN or might become so, and the hybrid hasn't tested any other charge. The valence-band top is the perfect cell's highest level, moved by r²SCAN's step from its k-point to the true top, and the gap of 1.4 eV is HSE06's by our DFT code. These values leave out spin–orbit coupling, which narrows the ground state's gap by 0.02 eV.", "As the Fermi level rises through the gap, the defect's charge goes from +2 to +1, then 0. (+2/+1) is shallow: no deeper state of its electron was found, and a hydrogen-like model with a calculated band mass of 0.57 free-electron masses binds it by roughly 0.06 eV. (+1/0) is shallow: no deeper state of its electron was found, and a hydrogen-like model with a calculated band mass of 0.57 free-electron masses binds it by roughly 0.015 eV. No negative state was found to be stable in the gap.", "Counting from the valence-band top, the study from r²SCAN+rVV10's energies, in the same gap, has (+2/+1) shallow, about 0.06 eV from the conduction-band bottom by a hydrogen-like model; (+1/0) at 1.37 eV.", "At a charge of +2, it has 3 Se at 2.55 to 2.99 Å and 2 Hg at 2.96 to 3.11 Å, and one Hg atom has moved 1.3 Å away from it.", "No run was made at a negative charge, since the search stops where PBEsol shows no level of the defect's own for more electrons, so such a state isn't ruled out."]}, "run_times": {"this_property": ["Our DFT code, r²SCAN single point, 2 runs (6 atoms): 6 s (81 k-points) and 8 s (243 k-points) on 4 vCPUs.", "Our DFT code, r²SCAN single point with band energies, 5 runs (6 atoms): from 3 s (81 k-points, bands at 19 k-points) to 16 s (81 k-points, bands at 69 k-points) on 4 vCPUs, summing to 39 s.", "Our DFT code, HSE06 single point with band energies (6 atoms, 144 k-points, bands at 2 k-points): 47 s on 16 vCPUs (AMD EPYC).", "Our DFT code, r²SCAN DFPT Γ-point phonons, permittivity and Born charges with their ground state (6 atoms, 196 k-points, further k-points of its own for the field's response): 79 s on 4 vCPUs (AMD EPYC 9R45).", "pydefect, finite-size charge corrections, 11 runs: 2 to 3 s each on 4 vCPUs, summing to 23 s.", "Its runs, timed or not, include those on the perfect crystal, and the semilocal search for the defect's structures."]}}